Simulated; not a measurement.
{"defect": "a dangling bond on In, backed by two As and one O", "passivant": "Cl", "place": "0.2 Å into the InAs from interface 1, the upper cation-terminated (001) face of InAs under HfO₂", "stack": "HfO₂ on In-terminated InAs(001)", "series": ["one dangling bond's passivants (at H100, a dangling bond on In, backed by two As and one O) in a stack of HfO₂ on In-terminated InAs(001), by the passivant"], "model": "The clean cell has 227 atoms and is 12.2 × 12.2 Å in the plane. It repeats 16 Å of InAs and 12 Å of amorphous HfO₂, with no vacuum. The cell is a periodic stack of 16 Å of InAs(001), at its own r²SCAN lattice in the plane, and 12 Å of amorphous HfO₂, of about 9.9 g/cm³. The channel's two faces have 35 In–O and 2 In–H bonds. The film has just enough oxygen to close every shell. The learned potentials NEP89 and PET-MAD melted the film and cooled it over about 160 ps, with restraints that kept the faces' chosen bonds, the layers and a small dipole, and kept it from crystallising. It was chosen from several such quenches for a clean gap and a weak field in the channel, in r²SCAN. r²SCAN made and undid 24 defects in it, to let it settle, and relaxed its atoms and its period. A real interface has many local structures, and this is only one model.", "method": "Plane-wave PAW DFT in our DFT code, with waves that fade out about a cutoff of 510 eV and end at 561, the one k-point (¼, ¼, ¼) and 0.01 eV of Gaussian smearing. The meta-GGA r²SCAN and the screened hybrid HSE06 each relaxed all the atoms, at a fixed lattice. The learned potential PET-MAD, which knows no charge, relaxed 10 starts of the bare defect and 42 with the passivant, and proposed their forms. Rough neutral single points, and then the relaxed states' orbitals, suggested which charges could be stable with the Fermi level between about -1.6 and 2.5 eV on HSE06's scale below. No charge past ±4 was tried, nor past ±2 in a cell that differs from the clean one only by an O atom or an added H. r²SCAN relaxed the likeliest forms, and any that were built by rule, with the charge +1, 0 or −1 when bare and 0 with the passivant. In each charge that the passivated one held, it also relaxed any new form among the lowest two that another learned potential found from those forms and 32 or more distortions. For the passivated defect that search had two rounds, whose starts and forms are counted together, repeats included. The second had more and other distortions, and handed up to twice as many forms to r²SCAN. HSE06 relaxed the lowest of them, and further starts. Each charge's lowest state was then solved again with a free spin and a search for lower electronic states. A charge counts only if it stays at the defect, and its periodic images are removed by this study's own solution of Komsa and Pasquarello's model for layered dielectrics. The single points are only of the charges that HSE06 holds. So small a cell can't show a shallow level. A layer's band edges are calculated apart, in the same functional on a k-mesh, and lined up by the potential at its inner atoms. They are the bulk material's, and lack a thin layer's confinement, though a monolayer's are those of the lone sheet. A crystal's have r²SCAN's shift from spin–orbit coupling, which nothing else has, and a glass's lie in the tails of its bands. No energy has vibrations or temperature.", "known_errors": "Against 10 measured activation energies of H₂'s reaction with dangling bonds and of the H's loss, with zero-point terms, HSE06 was 0.35 eV off on average (16% of their size). That missed our marks, but beat predicting no change between like cases. The others' mean misses were: HISS 0.36 eV (17%), r²SCAN 0.39 eV (18%). At the Si and Ge of a channel, its barriers counted from H₂ in the gas were on average 0.33 eV too low (21%), and its energies to free an H atom 0.48 eV too high (18%). Some of the measured barriers count from H₂ dissolved in the oxide, which could move that first error by 0.1 eV (6%) either way. Those are all in Si, SiGe, SiC or SiO₂, and no other material's, passivant's or step's energy was checked. r²SCAN's anharmonic X–H stretches were on average 2.6% from 12 measured ones, some of them on free surfaces. That failed our check, as it did no better between like cases than predicting no change. Against 10 measured levels of dangling bonds at Si and SiC under SiO₂, HSE06 was 0.58 eV off on average (28% of the gap). That failed our check, as it did no better between like cases than predicting no change. On Si its +1/0 levels were on average 0.31 eV too low (28%), and its 0/−1 levels 0.13 eV too high (12%). On SiC those of a C adatom over a second-layer C, which may not be the measured centre, were 2.01 eV too high (62%). Against 46 measured levels of main-group defects in bulk crystals, placed in the middle of such stacks' channels, HSE06 gave a value for 43, and was 0.13 eV off on average (7% of the gap). That missed our marks, but beat predicting no change between like cases. Against 24 measured levels of transition metals placed likewise, HSE06 was 0.18 eV off on average (13% of the gap). That passed our check. Against 9 measured levels in insulators, which are less surely assigned, HSE06 gave a value for 7, and was 0.54 eV off on average (8% of the insulator's calculated gap), mostly too low. That missed our marks, but beat predicting no change between like cases. Against 36 measured valence offsets at insulators, HSE06 was 0.73 eV off on average (36% of their size), mostly too low. That missed our marks, but beat predicting no change between like cases. HSE06's isotropic hyperfine couplings were a median of 22% from 9 measured ones. That missed our marks, but beat predicting no change between like cases. A 4×4 k-mesh moved r²SCAN's formation energies of seven defects by up to 0.03 eV (about 1%) in a stack on Si that is 12 Å wide, and a Si vacancy's by 0.18 eV (about 5%) in one of 11 Å. The search for forms had one round unless the method says two, and it can miss a lower one, above all in a glass. After one round, a harder search put some charge over 0.1 eV lower in r²SCAN in 18 of 70 random defects, by 0.55 eV on average (19% of those formation energies) and up to 1.3. After two, a third round did so in 8 of 50 others, by 0.47 eV on average (23% of those formation energies) and up to 1.0. A state with fewer than two unpaired electrons had our DFT code's light search for lower electronic states, and its standard one lowered none of 180 such states. In 139 defects, VASP's r²SCAN levels on the same structures differed by 0.02 eV on average (0.8% of the first layer's HSE06 gap). In 73 cases drawn at random, a wider search from another seed found a passivated form over 0.1 eV lower in r²SCAN for 21, by up to 3.44 eV (74% of its binding energy). In 69 cases, VASP's r²SCAN binding energy on the same structures differed by 0.03 eV on average (0.5%).", "notes": ["The stack was built round an H atom at this site, so a larger passivant may have less room than one that was there as the insulator grew.", "In each charge the search preferred forms in which the passivant stays as a cap on that atom. One with other bonds can be lower.", "In HSE06 the passivant isn't only a cap, as it also bonds to other atoms: in charge 0, Hf130. Such a charge's energies aren't those of one bond.", "Bare: At a level outside the gap of InAs, one of the two charges would in time give its carrier to those bands. It stays at the defect here, since this thin cell's gap is wider or its own atoms hold it.", "With the passivant: No other charge was run, as no form had an orbital at the defect that could take one in that range. This cell can't show a shallow level."], "conventions": "Edges, levels and orbitals count from each functional's own valence edge of InAs, where that layer comes nearest to the bare defect. A built-in field makes that edge vary with depth, which moves any energy that changes the charge. A binding energy is what it takes to remove the passivant, and a reaction energy is negative where passivation gives energy off. An energy at an edge or at mid-gap has the Fermi level there in InAs, and each defect in its lowest held charge. Atoms keep their numbers in the clean stack, added ones follow those, and z runs across the layers. Each near atom is at its periodic image nearest the defect, so a bond may cross the cell's edge. An IAO charge is an atom's charge in our DFT code's intrinsic atomic orbitals.", "band_edges_eV": {"HSE06": {"InAs": {"valence": 0.0, "conduction": 0.25}, "amorphous HfO₂": {"valence": -2.46, "conduction": 3.09}}, "HISS": {"InAs": {"valence": 0.0, "conduction": 0.55}, "amorphous HfO₂": {"valence": -2.95, "conduction": 3.41}}, "TASK": {"InAs": {"valence": 0.0, "conduction": 0.57}, "amorphous HfO₂": {"valence": -2.02, "conduction": 3.3}}, "r²SCAN": {"InAs": {"valence": 0.0, "conduction": -0.02}, "amorphous HfO₂": {"valence": -1.94, "conduction": 2.51}}}, "binding_energy_eV": {"against a free Cl atom": {"with both in charge 0": {"HSE06": 3.31, "HISS": 3.44, "r²SCAN": 3.56}, "at the valence edge": {"HSE06": 2.3, "HISS": 2.24, "r²SCAN": 2.84}, "at mid-gap": {"HSE06": 2.43, "HISS": 2.52, "r²SCAN": 2.84}, "at the conduction edge": {"HSE06": 2.55, "HISS": 2.79, "r²SCAN": 2.84}}}, "reaction_energy_at_mid-gap_eV": {"exchanging atoms with Cl₂ molecules": {"HSE06": -1.12, "HISS": -1.31, "r²SCAN": -1.54}, "from HCl, giving off 1/2 H₂": {"HSE06": -0.14, "HISS": -0.29, "r²SCAN": -0.57}}, "effect on the gap of InAs": {"bare, it has the charge +1 across the gap, as a fixed charge or an ionised donor; with the passivant, it is neutral across the gap": ["HSE06", "HISS"]}, "lowest_held_charges_as_the_Fermi_level_rises_through_that_gap": {"bare": {"HSE06": ["+1"], "HISS": ["+1"], "TASK": ["+1"], "r²SCAN": ["+1"]}, "passivated": {"HSE06": ["0"], "HISS": ["0"], "r²SCAN": ["0"]}}, "charge_transition_levels_eV": {"bare": {"+1/0, which are never the lowest together in HSE06": {"HSE06": 1.01, "HISS": 1.19, "TASK": 0.84, "r²SCAN": 0.73}, "+1/−1": {"HSE06": 1.0, "HISS": 1.21, "TASK": 0.94, "r²SCAN": 0.75}, "0/−1, which are never the lowest together in HSE06": {"HSE06": 0.99, "HISS": 1.23, "TASK": 1.03, "r²SCAN": 0.77}}, "passivated": "No deep level was found."}, "agreement_of_the_functionals": {"spread_of_the_binding_energy_at_mid-gap": "0.41 eV, or 17% of HSE06's binding energy", "all_give_the_reaction_with_the_elements_one_sign": true, "all_give_one_effect_on_the_gap": true}, "bare_at_mid-gap_in_HSE06": [{"charge": "+1", "net_spin_moment_mu_B": 0, "atoms": [{"atom": "In88", "bonds_angstrom": {"O91": 2.113, "O95": 2.218, "As80": 2.59, "As79": 2.764}, "bond_angles_degrees": [81.0, 93.6, 104.1, 106.7, 111.9, 154.9], "iao_charge": 0.76, "iao_charge_in_the_clean_stack": 0.58}, {"atom": "In1", "bonds_angstrom": {"O105": 2.141, "O103": 2.172, "As14": 2.58, "As9": 2.666}, "bond_angles_degrees": [73.7, 92.6, 109.7, 109.8, 122.3, 139.5], "iao_charge": 0.74, "iao_charge_in_the_clean_stack": 0.76}, {"atom": "O193", "bonds_angstrom": {"Hf146": 2.001, "Hf115": 2.039}, "bond_angles_degrees": [109.3], "iao_charge": -0.79, "iao_charge_in_the_clean_stack": -0.81}, {"atom": "In4", "bonds_angstrom": {"H108": 1.736, "O104": 2.215, "As9": 2.594, "As12": 2.661}, "bond_angles_degrees": [89.2, 89.6, 91.1, 121.6, 128.9, 137.9], "iao_charge": 0.56, "iao_charge_in_the_clean_stack": 0.5}, {"atom": "O107", "bonds_angstrom": {"Hf185": 1.912, "In3": 2.052}, "bond_angles_degrees": [138.9], "iao_charge": -0.77, "iao_charge_in_the_clean_stack": -0.77}], "new_bonds_angstrom": {"In4–O104": 2.21, "In88–O95": 2.22}, "broken_bonds_angstrom": {"In1–O193": 2.89, "In4–O107": 3.16}, "largest_move_of_a_host_atom_angstrom": {"within 5 Å": 0.4, "beyond": 0.94}, "included_correction_for_periodic_images_eV": 0.05}], "passivated_in_HSE06": [{"charge": "0", "net_spin_moment_mu_B": 0, "atoms": [{"atom": "Cl228", "bonds_angstrom": {"In88": 2.556, "Hf130": 2.809}, "bond_angles_degrees": [123.7], "iao_charge": -0.3}, {"atom": "In88", "bonds_angstrom": {"O91": 2.134, "O95": 2.389, "Cl228": 2.556, "As80": 2.598, "As79": 2.827}, "iao_charge": 0.74, "iao_charge_in_the_clean_stack": 0.58}], "new_bonds_angstrom": {"In88–O95": 2.39, "In88–Cl228": 2.56, "O122–Hf148": 2.52, "Hf130–Cl228": 2.81}, "largest_move_of_a_host_atom_angstrom": {"within 5 Å": 0.26, "beyond": 0.06}, "included_correction_for_periodic_images_eV": 0.0, "near_atoms_angstrom": {"In88": [1.18, 0.31, -0.38], "Cl228": [-1.18, -0.31, 0.38], "As79": [-0.6, 1.78, -2.01], "O95": [2.32, -0.66, 1.48], "O136": [0.04, -2.66, 1.75], "O91": [2.68, 1.76, 0.07], "As80": [2.27, -1.5, -1.9], "O198": [-0.83, 2.24, 2.52], "O122": [-1.53, -0.22, 3.25], "O182": [1.72, 1.8, 2.65], "Hf130": [-2.7, 1.24, 2.17], "O97": [-3.4, 1.84, 0.26], "Hf215": [0.23, 0.88, 3.81], "In87": [-2.77, -2.9, -0.44], "Hf117": [-1.32, -2.3, 3.06], "Hf154": [3.55, 1.08, 1.77], "O99": [-2.77, -2.78, 1.71], "As76": [-4.11, -1.11, -1.81], "O96": [-4.28, -0.04, 1.81]}}], "run_times": ["r²SCAN relaxation in our DFT code, 8 runs (226 to 227 atoms): 196 to 748 s each on 16 vCPUs (AMD EPYC, AMD EPYC 9755, Intel Xeon, Intel Xeon 6975P-C).", "search of the defect's forms with the learned potential PET-MAD, 3 runs (226 to 227 atoms): 176 to 274 s each on 16 vCPUs (AMD EPYC).", "r²SCAN single point with a search for lower states in our DFT code, 2 runs (227 atoms): 218 to 2,019 s each on 32 vCPUs (AMD EPYC, Intel Xeon).", "r²SCAN rough single points on the proposed forms in our DFT code, 3 runs (226 to 227 atoms): 203 to 275 s each on 16 vCPUs (AMD EPYC, Intel Xeon, Intel Xeon 6975P-C).", "r²SCAN relaxation in our DFT code, 2 runs (226 atoms): 500 to 988 s each on 32 vCPUs (Intel Xeon).", "r²SCAN relaxation in our DFT code, 4 runs (226 to 227 atoms): 15 to 25 s each on one H100.", "r²SCAN single point with a search for lower states in our DFT code, 3 runs (226 atoms): 20 to 28 s each on one H100.", "HSE06 relaxation in our DFT code (227 atoms): 31 s on one H200.", "HSE06 single point with a search for lower states in our DFT code (227 atoms): 84 s on one H200.", "HSE06 relaxation in our DFT code, 4 runs (226 to 227 atoms): 28 to 43 s each on one H100.", "HSE06 single point with a search for lower states in our DFT code, 3 runs (226 atoms): 1,716 to 3,008 s each on 60 vCPUs (AMD EPYC).", "HISS single point with a search for lower states in our DFT code, 4 runs (226 to 227 atoms): 107 to 153 s each on one H100.", "HISS single point with a search for lower states in our DFT code (227 atoms): 124 s on one H200.", "TASK single point with a search for lower states in our DFT code, 3 runs (226 atoms): 22 to 39 s each on one H100.", "TASK single point with a search for lower states in our DFT code (227 atoms): 225 s on 32 vCPUs (AMD EPYC).", "relaxations with a learned potential, and not DFT, 2 runs (227 atoms): 5 to 12 s each on one shared H100.", "HSE06 single point with a search for lower states in our DFT code (227 atoms): 87 s on one H100."]}